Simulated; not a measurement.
{"formula": "Rb2NiPdCl6", "space_group": "Fm-3m", "property": "orbital make-up of the electronic states", "method": {"name": "r²SCAN+U (U = 2.4 eV on Ni), with Löwdin's projections of the states", "program": "our DFT code", "known_error": "In our tests on eleven compounds of Cr to Ni, VASP's U, which acts on other orbitals than our DFT code's, gave the d states 1 to 9 points more of the valence edge, in one made the lowest empty state another band's, and moved the d states' centre up by up to 0.4 eV and the anion's p down by up to 0.6 in the five where those were compared, while another choice of orbitals often changes a share by 10 to 60% of itself."}, "notes": ["Our DFT code projects the states on free atoms' orbitals, made orthogonal by Löwdin's method, and our own script averages over energy, so counts and shares are approximate.", "A shell's centre is the mean energy of the middle 80% of its filled states, over all its element's atoms, and its marks are the means around their 10% and 90% points. Its count includes its share of the bonds, so a formally empty shell has one too.", "Energies are from the valence-band top, and states are counted down to −12 eV, or −17 for Rb 4p and Cl 3p. A shell may have gaps between its marks, so its centre is a mean and needn't be a level. Weight in a distant band can pull a mark far out, and the centre too.", "The U lowers the filled states of the shell that it acts on and raises the empty ones, so these figures depend on its size.", "The shares of the highest filled and the lowest empty state are means over any states that are degenerate with them. Those within 0.3 eV can differ, since a flatter band nearby can outweigh that state.", "The rest of the states lies in shells that aren't named, such as most elements' outer s, or in no orbital, as between the atoms. Most metals' empty p shells aren't projected on, so their neighbours' counts and shares take in part of that weight.", "These states are calculated without spin–orbit coupling, which would split Rb 4p.", "The remaining notes are on the crystal's structure and ground state.", "r²SCAN+U can choose the wrong magnetic order, or give one to a crystal that really has none."], "caution": "The crystal's structure or ground state is in some doubt; see the notes after the results.", "values": {"filled_shells": {"Rb 4p": {"electrons_per_atom": 6.0, "centre_eV": -9.05, "lower_mark_eV": -9.1, "upper_mark_eV": -9.0}, "Ni 3d": {"electrons_per_atom": 8.3, "centre_eV": -3.43, "lower_mark_eV": -5.3, "upper_mark_eV": -1.5}, "Pd 4d": {"electrons_per_atom": 8.6, "centre_eV": -2.16, "lower_mark_eV": -4.3, "upper_mark_eV": -0.5}, "Cl 3p": {"electrons_per_atom": 5.6, "centre_eV": -2.11, "lower_mark_eV": -4.3, "upper_mark_eV": -0.8}}, "shares_within_0.3_eV_of_the_valence_band_top_percent": {"Cl 3p": 56, "Pd 4d": 33, "Ni 3d": 6, "the rest": 4}, "shares_within_0.3_eV_of_the_conduction_band_bottom_percent": {"Pd 4d": 64, "Cl 3p": 18, "the rest": 17}, "shares_of_the_highest_filled_state_percent": {"Cl 3p": 63, "Pd 4d": 33, "the rest": 4}, "shares_of_the_lowest_empty_state_percent": {"Pd 4d": 68, "Cl 3p": 11, "the rest": 21}}, "structure": {"cell": {"a": 9.864}, "sites": [["Rb", "8c", 0.25, 0.25, 0.25], ["Ni", "4a", 0, 0, 0], ["Pd", "4b", 0.5, 0.5, 0.5], ["Cl", "24e", 0.2447, 0, 0]], "relaxed_in": "r²SCAN+U (U = 2.4 eV on Ni)", "starting_structure": "a calculated one from the Open Quantum Materials Database"}, "ground_state": {"method": "r²SCAN+U", "program": "our DFT code", "energy_above_hull_meV_per_atom": 51, "magnetic_order": "ferrimagnetic"}, "notes_on_the_results": {"notes": ["The highest energy at which Rb 4p holds most of the states is −8.98 eV, and the next band begins 3.30 eV above that.", "The remaining notes are on the crystal's structure and ground state.", "The crystal has moments on Pd, which has no U, and in our tests on such compounds the gap in r²SCAN+U was typically a third of HSE06's."]}, "run_times": {"this_property": ["Our DFT code, r²SCAN+U single point with density of states (10 atoms, 5×5×5 k-mesh, 10×10×10 k-mesh for the density of states, spin-polarised): 9 s on 16 vCPUs (AMD EPYC)."]}}